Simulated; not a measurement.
{"formula": "La2ScPd4Sb3", "space_group": "P-4m2", "property": "plasma frequency and Fermi velocity", "method": {"name": "r²SCAN", "program": "The DFT code and BoltzTraP2 26.3.1", "known_error": "In our tests on 28 metals, its plasma frequencies missed the measured ones by 13% in the median and were mostly too high, most of all in the magnets Fe and FeSn, at 1.7 and 2.6 times the measured."}, "notes": ["BoltzTraP2 interpolated the bands from 243 irreducible k-points. The sums over the Fermi surface are at 300 K, without spin–orbit coupling. The plasma frequency is Drude's, unscreened. All electrons are taken to have one mean free path λ, which isn't calculated. Correlations that make electrons heavier are left out."], "structure": {"cell": {"a": 4.471, "c": 11.355}, "sites": [["La", "2g", 0, 0.5, 0.2741], ["Sc", "1a", 0, 0, 0], ["Pd", "1c", 0.5, 0.5, 0.5], ["Pd", "1d", 0, 0, 0.5], ["Pd", "2g", 0, 0.5, 0.8639], ["Sb", "1b", 0.5, 0.5, 0], ["Sb", "2g", 0, 0.5, 0.6331]], "relaxed_in": "r²SCAN", "starting_structure": "a calculated one from the Alexandria database"}, "values": {"plasma_frequency_eV": 2.34, "rms_fermi_velocity_1e5_m_per_s": 3.34, "resistivity_times_mean_free_path_1e-16_ohm_m2": 32.4, "lowest_plasma_frequency_eV": 1.58, "highest_plasma_frequency_eV": 2.64, "resistivity_times_mean_free_path_along_best_axis_1e-16_ohm_m2": 26.3, "resistivity_times_mean_free_path_along_worst_axis_1e-16_ohm_m2": 60.0}, "ground_state": {"method": "r²SCAN", "program": "dft", "energy_above_hull_meV_per_atom": 113, "magnetic_order": "none"}, "notes_on_the_results": {"notes": ["The plasma frequency is 2.64 eV in the ab plane and 1.58 along c, with a root mean square of 2.34. On their own k-mesh, these sums have 0.43 states per eV and atom at the Fermi level.", "The resistivity times λ is 26.3 × 10⁻¹⁶ Ω m² in the ab plane and 60.0 along c, with a harmonic mean of 32.4."]}, "run_times": {"this_property": ["r²SCAN single point with band energies (10 atoms, 196 k-points, bands at 45 k-points): 44 s on 4 vCPUs (Intel Xeon).", "r²SCAN single point with band energies, 4 runs (10 atoms, 196 k-points): from 25 s to 57 s (both of those: bands at 320 k-points) on 16 vCPUs, summing to 2.8 min.", "BoltzTraP2, band interpolation and Boltzmann transport, 3 runs (10 atoms, 5 bands): from 2 s (105 irreducible k-points) to 3 s (243 irreducible k-points) on 4 vCPUs (AMD EPYC), summing to 8 s.", "Together these used 48 vCPU-minutes."]}}